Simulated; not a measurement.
{"material": "amorphous Si₀.₇Nd₀.₃O₁.₈₅ on GaN", "family": "amorphous insulators on GaN and silicon carbide", "design": {"channel": "GaN", "host": "Si", "guest": "Nd", "share": 0.3, "nitrogen": 0}, "what": "band alignment of amorphous Si₀.₇Nd₀.₃O₁.₈₅ on GaN(0001)", "method": "The line-up is the mean of 10 stacks in r²SCAN, and the insulator's edges are the median of 6 vibrating cells in dielectric-dependent PBE0. All were quenched with the learned potential PET-MAD. The channel's edges are HSE06's, with spin–orbit coupling. The code is our DFT code, but for the channel's lattice and spin–orbit shift and the permittivity, which are VASP's. The interfaces are abrupt, with no interlayer. A stack has a gap if r²SCAN gives it over 0.3 eV at its one k-point. The others are averaged in, and the barriers are unsound if they are the majority. The optical permittivity is from r²SCAN in VASP.", "check_against_measurements": {"summary": "Barriers for holes were compared with 18 photoemission values from three groups, mostly of simple oxides on GaN. A change of insulator within one group's values was 0.63 eV off, against 1.03 eV for predicting no change, but among the metal oxides alone it was hardly better than predicting no change. Barriers for electrons failed the same check (1.6 eV off, no better than no change), and oxynitrides, the interface's own dipole and the other properties are unchecked.", "properties": {"barrier for holes": {"bar": "missed, with an error in a change of 0.63 eV, where 0.5 was allowed and predicting no change gives 1.03", "least_change_taken_as_resolved": "0.65 eV"}}, "failed": {"barrier for electrons": "an error in a change of 1.63 eV, against a bar of 0.50 and 1.60 for predicting no change"}}, "known_limit": "Against 12 measured cases on GaN and SiC, ten of this method's conduction edges were within about 0.8 eV, as often high as low. MgO's was about 3 eV too low, and that of an oxide of Al and Ti 1.5 eV too high. So a change in the barrier for electrons between insulators was no better than predicting none. Where our DFT code holds a lanthanide's 4f shell in the core, it uses pslibrary's PAW files with an added f projector. That projector was set by agreement with VASP, so a repeat in VASP isn't wholly independent.", "caveats": ["The learned potential treated Nd as La. DFT has Nd with its 4f shell in the core, so the edges leave out any 4f levels.", "By our own rule, a cell is partly crystallised if its cations' strongest Bragg peak is over half a perfect crystal's. Glassy ones have 0.15 to 0.4 of it, and some lie between.", "The hybrid's gaps of these glasses can miss those of real films by about 2 eV either way. Silica's is 9.9 eV against a measured 8.9 (Afanas'ev and Stesmans, 2000), and MgO's barriers on GaN are 2.3 eV for holes and 0.1 for electrons, against a measured 1.2 and 2.8 (Supardan and colleagues, 2019)."], "against_photoemission": "This very pair wasn't compared. In the check's SiO₂ on GaN, the barrier for holes is within 0.1 eV of the median of 2 series of measurements (whose values span 1.2 eV). This design may miss by another amount.", "percent_of_stacks_with_a_gap": 100.0, "channel_gap_ev": 3.154, "values": {"electron_barrier_ev": 3.323, "hole_barrier_ev": 1.316, "insulator_gap_ev": 7.793, "density_g_cm3": 3.739, "optical_permittivity": 2.708}, "standard_errors_of_sampling": {"electron_barrier_ev": 0.179, "hole_barrier_ev": 0.186, "insulator_gap_ev": 0.081, "density_g_cm3": 0.045, "optical_permittivity": 0.027}, "partly_crystallised_but_counted_with_the_rest": {"stacks": "0 of 10", "cells_of_the_glass": "0 of 6"}, "definitions": "The barrier for holes is the channel's valence edge less the insulator's, and that for electrons is the insulator's conduction edge less the channel's. By our own rule, the glass's valence edge passes over one filled level for every 20 anions, which in oxides usually puts it 0.2 to 0.7 eV under the highest, and with nitrogen can put it further. Its conduction edge passes over up to as many empty levels that are spread over fewer than ten atoms.", "run_times": ["r²SCAN and HSE06 on the channel's crystal in our DFT code (4 atoms): 11 s on 16 vCPUs (Intel Xeon).", "melt, quench and vibrations of the glass with PET-MAD, 6 runs (114 atoms): 889 to 2,690 s each on 4 vCPUs (AMD EPYC, Intel Xeon).", "r²SCAN relaxation of the glass in our DFT code, 6 runs (114 atoms): 213 to 522 s each on 16 vCPUs (AMD EPYC, Intel Xeon).", "levels of the glass in our DFT code, once with HSE06 and twice with dielectric-dependent PBE0, 6 runs (114 atoms): 243 to 444 s each on 16 vCPUs (AMD EPYC, Intel Xeon).", "melt and quench of the insulator on the channel with PET-MAD, 10 runs (291 atoms): 892 to 2,633 s each on 16 vCPUs (AMD EPYC, Intel Xeon).", "r²SCAN relaxation of the stack in our DFT code, 10 runs (381 atoms): 456 to 817 s each on 16 vCPUs (AMD EPYC)."]}